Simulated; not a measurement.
{"formula": "SrPtAu", "space_group": "Imma", "property": "optical response and colour of a metal", "method": {"name": "r²SCAN", "program": "dft", "known_error": "In our tests on 21 metals, its reflectance near 633 nm missed the measured one by 4 percentage points in the median, but by 19 to 28 in copper, TiN and AuAl₂, and in an earlier test by 38 in VN."}, "notes": ["The spectrum is that of independent particles, without local fields or spin–orbit coupling. The free electrons' damping isn't calculated, but taken as 0.1 eV. The transitions between bands are smeared by 0.1 eV, and their lifetimes, which would smooth peaks and dips, are left out.", "A reflectance is a flat surface's at normal incidence, and the colour is that of its mirror reflection in daylight. They and ε are means over polarisations. The film is free-standing and has that mean ε, and the sunlight is AM1.5G. The sphere is far smaller than the wavelength, and a value for a range is a mean over photon energy.", "r²SCAN puts the filled d bands of Au too high, so any transitions from them begin too low, in a true metal by some tenths of an eV.", "The lowest plasmon is taken as the first energy at which ε₁ rises through zero with an ε₂ under 2, or under 5 if that zero is sharp. The strongest peak of energy loss can lie far higher. Over 8 eV ε₁ often grazes zero, so the plasmon can be many eV wide, and another zero could have counted. Its energy hasn't been tested against measurement."], "values": {"unscreened_plasma_energy_of_free_electrons_eV": 3.51, "least_unscreened_plasma_energy_over_polarisations_eV": 3.31, "polarisation_of_plasmon_and_onset": "none, as they are those of the mean ε", "lowest_plasmon_eV": 21.67, "interband_onset_eV": null, "reflectance_percent": {"450 nm": 52, "550 nm": 59, "633 nm": 62, "650 nm": 62}, "permittivity_at_633_nm": {"ε1": -8.4, "ε2": 19}, "interband_ε2": {"0.5 eV": 37, "0.75 eV": 42, "1 eV": 50, "1.25 eV": 40, "1.5 eV": 30, "2 eV": 18, "3 eV": 9.5, "5 eV": 5.1}, "plasmonic_quality_−ε1/ε2_at_633_nm": 0.45, "colour_CIELAB": {"L*": 81, "a*": 1, "b*": 6, "C*": 6}, "sunlight_absorbed_by_an_opaque_piece_percent": 39, "daylight_through_a_10_nm_film_percent": 29, "width_of_hyperbolic_range_eV": 0.0, "absorption_of_a_small_sphere_in_water_um2_per_um3": {"400 to 700 nm": 21, "700 to 1350 nm": 4.4}, "mean_interband_ε2_from_800_to_2500_nm": 41}, "structure": {"cell": {"a": 5.622, "b": 5.69, "c": 7.926}, "sites": [["Sr", "4e", 0, 0.25, 0.6286], ["Pt", "4a", 0, 0, 0], ["Au", "4c", 0.25, 0.25, 0.25]], "relaxed_in": "r²SCAN", "starting_structure": "a calculated one from the Alexandria database"}, "ground_state": {"method": "r²SCAN", "program": "dft", "energy_above_hull_meV_per_atom": 68, "magnetic_order": "none"}, "notes_on_the_results": {"notes": ["The free electrons' plasma energy is 3.51 eV (3.6 along a, 3.3 along b and 3.6 along c). The mean ε₁ first rises through zero at 0.50 eV, but with an ε₂ of 46 that is too damped to count as a plasmon. The lowest zero that is sharp, or has little loss, is the plasmon at 21.67 eV.", "Up to 8 eV, the mean ε₂ of the transitions between bands has a local peak of 50 at 1.0 eV. It is already over 1 at 0.3 eV, the lowest energy that is looked at, so no onset is given. A clear window, in which it stays under 1 just above the plasmon, is looked for only where the plasmon lies under 5 eV.", "At 633 nm, by axis, ε is −3.5 + 15i along a, −13 + 22i along b and −8.6 + 18i along c. Depending on the polarisation, it reflects 54% along a, 68% along b and 63% along c, a contrast of 14 points.", "The absorption of a small sphere of it in water has no strong, clear peak between 0.5 and 5 eV, but rises to 73 μm² per μm³ by 5 eV. The sphere's plasmon needs ε₁ near −3.5 and a small ε₂.", "From 5.19 eV to 6.43 eV, ε₁ is negative for one polarisation and positive for another, and that is the widest of several such stretches. But to count as hyperbolic it has to be larger in size than ε₂ in both, and no such range is 0.05 eV wide. Within that stretch it comes nearest at 5.40 eV, where ε is −0.70 + 4.7i along a, 0.50 + 3.4i along b and 0.25 + 4.0i along c."]}, "run_times": {"this_property": ["r²SCAN single point with independent-particle optics (6 atoms, 8×8×8 k-mesh, 105 bands, k·p interpolation between the k-points): 88 s on 4 vCPUs (AMD EPYC)."]}}